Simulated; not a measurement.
{"formula": "In2O3", "space_group": "R-3c", "property": "orbital make-up of the electronic states", "method": {"name": "r²SCAN, with Löwdin's projections of the states", "program": "our DFT code", "known_error": "In our tests on 61 crystals, our DFT code and VASP agreed within 0.05 eV on a centre and 1 point on a share nine times in ten, but another choice of orbitals often changes a share by 10 to 60% of itself, and typically moves a centre by 0.1 eV, or by 0.3 for an early metal's d and 0.7 for a metal's p."}, "notes": ["Our DFT code projects the states on free atoms' orbitals, made orthogonal by Löwdin's method, and our own script averages over energy, so counts and shares are approximate.", "A shell's centre is the mean energy of the middle 80% of its filled states, over all its element's atoms, and its marks are the means around their 10% and 90% points. Its count includes its share of the bonds, so a formally empty shell has one too.", "What a shell has below the lowest energy that is counted, as in the 2s bands of N, O and F, is left out, so its count can be short.", "Energies are from the valence-band top, and states are counted down to −12 eV, or −17 for In 5s. A shell may have gaps between its marks, so its centre is a mean and needn't be a level. Weight in a distant band can pull a mark far out, and the centre too.", "The shares of the highest filled and the lowest empty state are means over any states that are degenerate with them. Those within 0.3 eV can differ, since a flatter band nearby can outweigh that state.", "The rest of the states lies in shells that aren't named, such as most elements' outer s, or in no orbital, as between the atoms.", "These states are calculated without spin–orbit coupling, which would split In 5p.", "The remaining notes are on the crystal's structure and ground state.", "The measured crystal that matches it was made under high pressure, and may be only metastable at normal pressure.", "A real form can lie above another if it is made at high pressure or temperature. DFT can also misrank two forms, as r²SCAN puts rutile above anatase, and hcp Co above bcc.", "The gap of an oxide of Zn, Cd, In or tetravalent Sn in r²SCAN is often half the real one."], "caution": "The crystal's structure or ground state is in some doubt; see the notes after the results.", "structure": {"cell": {"a": 5.508, "c": 14.559}, "sites": [["In", "12c", 0, 0, 0.1429], ["O", "18e", 0.2966, 0, 0.25]], "relaxed_in": "r²SCAN", "starting_structure": "a measured one from the Crystallography Open Database"}, "values": {"filled_shells": {"In 5s": {"electrons_per_atom": 0.5, "centre_eV": -4.33, "lower_mark_eV": -5.3, "upper_mark_eV": -2.3}, "In 5p": {"electrons_per_atom": 0.7, "centre_eV": -2.62, "lower_mark_eV": -4.7, "upper_mark_eV": -1.0}, "O 2p": {"electrons_per_atom": 4.9, "centre_eV": -1.7, "lower_mark_eV": -4.3, "upper_mark_eV": -0.2}}, "shares_within_0.3_eV_of_the_valence_band_top_percent": {"O 2p": 95, "In 5p": 1, "the rest": 4}, "shares_within_0.3_eV_of_the_conduction_band_bottom_percent": {"In 5s": 62, "O 2p": 6, "In 5p": 4, "the rest": 28}, "shares_of_the_highest_filled_state_percent": {"O 2p": 96, "the rest": 4}, "shares_of_the_lowest_empty_state_percent": {"In 5s": 70, "In 5p": 1, "the rest": 29}}, "ground_state": {"method": "r²SCAN", "program": "our DFT code", "energy_above_hull_meV_per_atom": 21, "magnetic_order": "none"}, "notes_on_the_results": {"notes": ["The remaining notes are on the crystal's structure and ground state.", "The crystal lies 21 meV per atom above another structure of this formula, a measured one (COD 2310009) in space group Ia-3."]}, "run_times": {"this_property": ["Our DFT code, r²SCAN single point with density of states (10 atoms, 6×6×6 k-mesh, 12×12×12 k-mesh for the density of states): 10 s on 16 vCPUs (AMD EPYC)."]}}